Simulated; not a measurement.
{"formula": "K3Zn2F9", "space_group": "P-3m1", "property": "electric field gradients and quadrupole couplings", "method": {"name": "r²SCAN", "program": "dft", "known_error": "In our tests on 74 crystals, none a known magnet or with a U, 83 quadrupole couplings lay typically 10% from the measured ones, but small ones can be far off, and in four salts with nearly degenerate d orbitals Fe's Mössbauer splittings were mostly 1.6 to 3 times too large."}, "notes": ["The gradients are for atoms at rest. Vzz is the tensor's principal value of largest size. A coupling is the size of eQVzz/h, for the isotope's tabulated quadrupole moment Q (Stone, IAEA, INDC(NDS)-0833, 2021). A site's number counts its element's sites in the structure's order.", "The gradients are those of the magnetic state, whose order, uneven filling of the orbitals or slight distortion can give a site a gradient or an asymmetry that the structure's symmetry forbids. Where it makes a site's atoms differ, the largest is given. An NQR line leaves out the hyperfine field of that order, which would split it.", "The remaining notes are on the crystal's structure and ground state.", "Without a U, r²SCAN can turn an insulating oxide or halide with moments into a metal.", "r²SCAN can give a metal moments that are too large, or that the real one lacks, and can choose the wrong order."], "caution": "The crystal's structure or ground state is in some doubt; see the notes after the results.", "structure": {"cell": {"a": 5.636, "c": 7.218}, "sites": [["K", "1a", 0, 0, 0], ["K", "2d", "1/3", "2/3", 0.3652], ["Zn", "2d", "1/3", "2/3", 0.842], ["F", "3e", 0.5, 0, 0], ["F", "6i", 0.1738, 0.8262, 0.6938]], "relaxed_in": "r²SCAN", "starting_structure": "a calculated one from the Alexandria database"}, "values": {"sites": {"K1": {"Vzz_1e21_V_per_m2": -1.51, "asymmetry": 0.0, "isotope": "39K", "quadrupole_coupling_size_MHz": 2.21, "highest_NQR_line_MHz": 1.1}, "K2": {"Vzz_1e21_V_per_m2": 1.11, "asymmetry": 0.0, "isotope": "39K", "quadrupole_coupling_size_MHz": 1.62, "highest_NQR_line_MHz": 0.811}, "Zn": {"Vzz_1e21_V_per_m2": 0.7, "asymmetry": 0.0, "Vzz_axis": "along c", "isotope": "67Zn", "quadrupole_coupling_size_MHz": 2.06, "highest_NQR_line_MHz": 0.618}, "F1": {"Vzz_1e21_V_per_m2": 15.8, "asymmetry": 0.0}, "F2": {"Vzz_1e21_V_per_m2": 15.9, "asymmetry": 0.01}}}, "ground_state": {"method": "r²SCAN", "program": "dft", "energy_above_hull_meV_per_atom": 37, "magnetic_order": "ferromagnetic", "kind_of_order_is_decided_in_this_method": false}, "notes_on_the_results": {"notes": ["At K1, K2, F1 and F2, a coarser mesh of k-points may change the gradient by up to a quarter, or by 0.04 × 10²¹ V/m² where it is small.", "The remaining notes are on the crystal's structure and ground state.", "The magnetic order is undecided, since the lowest states are too close to rank with confidence.", "The Zn ions lie on a symmetry axis and, by a rough count from the net moment, may have their d level partly filled. Uniform strains that split it led to no clearly lower state, but no run started from a Jahn–Teller distortion that alternates from ion to ion. So r²SCAN could have missed a gap that needs such a distortion, or an order of the orbitals or charges."]}, "run_times": {"this_property": ["r²SCAN single point with electric field gradients, 2 runs (14 atoms, spin-polarised): 13 s (525 k-points) and 21 s (972 k-points) on 16 vCPUs (AMD EPYC)."]}}